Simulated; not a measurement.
{"formula": "In2AlN3", "space_group": "Cmc2_1", "property": "point defect", "of": {"defect": "Mg on Al's site"}, "method": {"name": "DD-RSH-CAM supercell at one k-point, with the atoms held where r²SCAN left them after a search in PBEsol, and corrected for its size", "program": "VASP 6.6.1, with our DFT code for the band gap and the permittivities, and pydefect 0.10.1 for the correction", "known_error": "Four deep acceptors' levels were 0.4 to 1.2 eV deeper than measured."}, "notes": ["Charges from +1 to −1 were calculated, in a supercell of 72 atoms whose images lie 10.2 Å apart. There, at one mean-value k-point, away from Γ, VASP relaxed eleven defect structures with PBEsol, and then, with r²SCAN, the best at each charge that the defect held. A relaxation stops, often at its first step in the second functional, once it is predicted to gain under 4 meV more in the first or 8 meV in the second, and that gain is counted. One that runs out of steps may have up to 50 meV left. The size correction (after Kumagai and Oba) uses a static permittivity of 10.5 to 12.1 by axis.", "Only the nearest neighbours are listed, so longer bonds may be left out.", "The remaining notes are on the crystal's structure and ground state.", "The gap in r²SCAN is typically 20 to 30% too narrow, by our tests."], "structure": {"cell": {"a": 10.206, "b": 5.874, "c": 5.442}, "sites": [["In", "8b", 0.1619, 0.1736, 0], ["Al", "4a", 0, 0.341, 0.4976], ["N", "4a", 0, 0.3681, 0.1487], ["N", "8b", 0.1512, 0.1817, 0.601]], "relaxed_in": "r²SCAN", "starting_structure": "a calculated one from the Alexandria database"}, "values": {"host_band_gap_eV": 2.32, "stable_charges": [0, -1], "further_charges_may_be_stable": true, "transition_levels": [{"charges": "0/-1", "above_valence_band_eV": 0.83, "below_conduction_band_eV": 1.49}]}, "ground_state": {"method": "r²SCAN", "program": "our DFT code", "energy_above_hull_meV_per_atom": 12, "magnetic_order": "none"}, "notes_on_the_results": {"notes": ["VASP then ran DD-RSH-CAM on three of the defect's structures and on the perfect cell, with the atoms held. Those are the states that were stable in r²SCAN or might become so, and the hybrid hasn't tested any other charge. The valence-band top is the perfect cell's highest level, moved by r²SCAN's step from its k-point to the true top, and the gap of 2.3 eV is DD-RSH-CAM's by our DFT code. DD-RSH-CAM's share of exact exchange falls from 100% at short range to 16% at long range, which is the inverse of the crystal's electronic permittivity, and is half way between at 0.4 Å.", "As the Fermi level rises through the gap, the defect's charge goes from 0 to −1. (0/−1) lies 0.83 eV above the valence-band top and 1.49 eV below the conduction-band bottom. No positive state was found to be stable in the gap (but no starting structure put a second hole into the first one's distortion).", "Counting from the valence-band top, the study from r²SCAN's energies, in HSE06's gap of 2.1 eV, has (0/−1) at 0.58 eV. That puts (0/−1) 1.48 eV below HSE06's conduction-band bottom. That study's energy at a charge of 0 isn't plain r²SCAN's, whose self-interaction tends to spread a carrier. The trapped hole's energy is taken from its orbital, as calculated in the same structure without that carrier.", "At a charge of −1, it has 4 N at 2.02 Å, where Al had 4 N at 1.90 Å. At a charge of 0, with one unpaired electron and 59% of the atoms' spin on one N, it has 4 N at 2.00 to 2.17 Å, where Al had 4 N at 1.90 Å.", "With self-interaction taken out, the study in r²SCAN traps a hole 0.58 eV from the valence-band top, at a charge of 0. Methods can differ by half an eV or more on such a carrier, even on one structure."]}, "run_times": {"this_property": ["Our DFT code, r²SCAN DFPT permittivity and Born charges with their ground state (12 atoms, 144 k-points, 576-point k-mesh for the density and further k-points of its own for the field's response): 1.9 min on 16 vCPUs (AMD EPYC).", "Our DFT code, RPA@r²SCAN dielectric matrix at one q-point with its ground state (12 atoms, 4 k-points, 680 empty bands, 150 eV screening cutoff): 12 s on 16 vCPUs (AMD EPYC).", "Our DFT code, DD-RSH-CAM single point (12 atoms, 90 k-points): 27 s on 16 vCPUs (AMD EPYC).", "Our DFT code, DD-RSH-CAM's screened stand-in single point with band energies (12 atoms, 90 k-points, bands at 1 k-point): 76 s on 16 vCPUs (Intel Xeon).", "Our DFT code, r²SCAN single point (12 atoms, 72 k-points): 8 s on 4 vCPUs (Intel Xeon Platinum 8259CL).", "Our DFT code, HSE06 single point with band energies (12 atoms, 90 k-points, bands at 1 k-point): 50 s on 16 vCPUs (AMD EPYC).", "Our DFT code, r²SCAN single point with band energies (12 atoms, 150 k-points, bands at 4 k-points): 12 s on 4 vCPUs (AMD EPYC).", "Our DFT code, r²SCAN DFPT Γ-point phonons, permittivity and Born charges with their ground state (12 atoms, 144 k-points, 576-point k-mesh for the density and further k-points of its own for the field's response): 8.1 min on 4 vCPUs (Intel Xeon 6975P-C).", "pydefect, finite-size charge corrections, 16 runs: 2 to 3 s each on 4 vCPUs, summing to 33 s.", "Its runs, timed or not, include those on the perfect crystal, and the semilocal search for the defect's structures."]}}